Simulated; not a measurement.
{"formula": "BiInO3", "space_group": "Pna2_1", "property": "point defect", "of": {"defect": "Cl on O's site", "site": ["O", "4a", 0.1671, 0.163, 0.2254]}, "method": {"name": "HSE06 supercell at one k-point, with the atoms held where r²SCAN left them after a search in PBEsol, and corrected for its size", "program": "VASP 6.6.1, with our DFT code for the band gap and the permittivities, and pydefect 0.10.1 for the correction", "known_error": "Twenty donors' levels were 0.13 eV from measured ones on average, but the eight deeper than 0.1 eV were 0.3 off and the worst 1.2."}, "notes": ["Only the nearest neighbours are listed, so longer bonds may be left out.", "The remaining notes are on the crystal's structure and ground state.", "With spin–orbit coupling a gap in r²SCAN is usually too narrow, so it needn't be nearer the real one than the gap without."], "caution": "Some of these results are doubtful; see the notes after them.", "structure": {"cell": {"a": 5.965, "b": 5.624, "c": 8.436}, "sites": [["Bi", "4a", 0.062, 0.0049, 0], ["In", "4a", 0.0023, 0.5023, 0.2208], ["O", "4a", 0.0457, 0.611, 0.4619], ["O", "4a", 0.1671, 0.163, 0.2254], ["O", "4a", 0.2045, 0.197, 0.6427]], "relaxed_in": "r²SCAN", "starting_structure": "a calculated one from the Materials Project"}, "values": {"host_band_gap_eV": 4.18, "stable_charges": [1, 0, -1], "transition_levels": [{"charges": "+1/0", "above_valence_band_eV": 3.47, "below_conduction_band_eV": 0.7}, {"charges": "0/-1", "above_valence_band_eV": 3.5, "below_conduction_band_eV": 0.68}]}, "ground_state": {"method": "r²SCAN", "program": "our DFT code", "energy_above_hull_meV_per_atom": 29, "magnetic_order": "none"}, "notes_on_the_results": {"notes": ["Charges from +1 to −1 were calculated, in a supercell of 80 atoms whose images lie 11.2 Å apart. There, at one mean-value k-point, away from Γ, VASP relaxed eleven defect structures with PBEsol, and then, with r²SCAN, the best at each charge that the defect held. A relaxation stops, often at its first step in the second functional, once it is predicted to gain under 4 meV more in the first or 8 meV in the second, and that gain is counted. One that runs out of steps may have up to 50 meV left. The size correction (after Kumagai and Oba) uses a static permittivity of 18 to 79 by axis. Of three sites it is on the one that is lowest at a charge of +1, by 0.25 and 0.26 eV in PBEsol. Its other charges were started only there, and on another site its levels may differ.", "VASP then ran HSE06 on three of the defect's structures and on the perfect cell, with the atoms held. Those are the states that were stable in r²SCAN or might become so, and the hybrid hasn't tested any other charge. The valence-band top is the perfect cell's highest level, moved by r²SCAN's step from its k-point to the true top, and the gap of 4.2 eV is HSE06's by our DFT code. These values leave out spin–orbit coupling, which narrows the ground state's gap by 0.41 eV.", "As the Fermi level rises through the gap, the defect's charge goes from +1 to 0, then −1. (+1/0) lies 3.47 eV above the valence-band top and 0.70 eV below the conduction-band bottom. (0/−1) lies 3.50 eV above the valence-band top and 0.68 eV below the conduction-band bottom.", "Counting from the valence-band top, the study from r²SCAN's energies, in the same gap, has (+1/0) at 3.23 eV; (0/−1) unsettled at 3.83 eV. That study's energy at a charge of 0 isn't plain r²SCAN's, whose self-interaction tends to spread a carrier. The trapped electron's energy is taken from its orbital, as calculated in the same structure without that carrier.", "At a charge of +1, it has 2 In at 2.46 to 2.49 Å, 2 Bi at 2.83 Å and 1 O at 2.95 Å, where O had 2 In at 2.15 to 2.21 Å, 2 Bi at 2.19 to 2.85 Å and 1 O at 2.82 Å, and lies 0.3 Å off the site. At a charge of 0, with one unpaired electron and 70% of the atoms' spin on one Bi, it has 2 In at 2.48 Å, 2 Bi at 2.84 to 2.90 Å and 1 O at 3.01 Å, where O had 2 In at 2.15 to 2.21 Å, 2 Bi at 2.19 to 2.85 Å and 1 O at 2.82 Å. At a charge of −1, it has 2 In at 2.45 Å, 1 Bi at 2.82 Å and 1 O at 2.97 Å, where O had 2 In at 2.15 to 2.21 Å, 2 Bi at 2.19 to 2.85 Å and 1 O at 2.82 Å (of which 1 Bi is now 3.06 Å away), and lies 0.3 Å off the site.", "With self-interaction taken out, the study in r²SCAN traps an electron 0.94 eV from the conduction-band bottom, at a charge of 0. Methods can differ by half an eV or more on such a carrier, even on one structure.", "The charge 0 is stable by only 0.01 eV, which is within this method's error, so it may not be stable at all. In the study in r²SCAN, the last electron at a charge of −1 is bound hardly more deeply, if at all, than one that traps itself in the perfect crystal, which gains 0.51 eV with its self-interaction avoided. So it may belong or pass to the host, and that charge may not be stable. In such a compound of Bi, HSE06's gap may be too wide as well as too narrow, and the levels' depths err with it.", "The remaining notes are on the crystal's structure and ground state.", "Without spin–orbit coupling, a wide gap in r²SCAN of an oxide of Bi is typically within about 10% of the measured edge of absorption."]}, "run_times": {"this_property": ["Our DFT code, r²SCAN single point (20 atoms, 36 k-points): 16 s on 4 vCPUs (AMD EPYC).", "Our DFT code, HSE06 single point with band energies (20 atoms, 24 k-points, bands at 7 k-points): 2.0 min on 16 vCPUs (AMD EPYC).", "Our DFT code, r²SCAN single point with band energies (20 atoms, 64 k-points, bands at 4 k-points): 19 s on 4 vCPUs (AMD EPYC).", "Our DFT code, r²SCAN DFPT Γ-point phonons, permittivity and Born charges with their ground state (20 atoms, 36 k-points, further k-points of its own for the field's response): 62 s on 16 vCPUs (AMD EPYC).", "pydefect, finite-size charge corrections, 21 runs: 2 to 3 s each on 4 vCPUs (AMD EPYC), summing to 46 s.", "Its runs, timed or not, include those on the perfect crystal, and the semilocal search for the defect's structures."]}}